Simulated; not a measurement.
{"series": "Ir(cyclo[C(CHCH3)CHCHCHCH])* → Ir* + cyclo[C(CHCH3)CHCHCHCH]*, on the clean faces of conductors", "what_changes": "the face", "about": "These values are gathered from the members' own records, and the series may have further members that aren't given here. A pair of members is compared in the methods that have both. The methods disagree on it if two put it in opposite orders, each by more than any stated margin, and it's otherwise too close to tell if one is within that margin. Signs are counted likewise. A percentage is null where the mean size is within the margin. Agreement between methods doesn't show that they're right.", "quantities": [{"quantity": "the reaction's energy, in eV", "methods_and_checks": ["Plane-wave PAW DFT. rev-vdW-DF2 made the structures and vibrations, from starts that learned potentials proposed, and r²SCAN+rVV10, optB88-vdW and RPBE are single points on those structures. optB88-vdW is close kin to rev-vdW-DF2, so their agreement shows little, and RPBE has no dispersion, so it binds large fragments too weakly. A star marks what is adsorbed. Each fragment is alone in its cell on a clean face, where a film that grows is crowded and rough. Energies are electronic, with no zero-point energy unless they say so. Against 9 binding energies of H, O and small molecules on Ru, Rh and Ir, derived from measurements, the mean absolute error was 0.33 eV (29% of the mean size) in rev-vdW-DF2, 0.49 (43%) in r²SCAN+rVV10, 0.33 (29%) in optB88-vdW and 0.29 (25%) in RPBE. In rev-vdW-DF2, all of them were too strong. RPBE's error is mostly that of NH₃ and two alkanes, which it binds too weakly or not at all. In rev-vdW-DF2, 7 differences between them of over 0.2 eV (0.61 on average) were 25% off, and 100% had the right sign. So rev-vdW-DF2 missed our pass mark (0.2 eV and 25%, with differences under 50% off and 85% right in sign). Trends between faces are barely tested. No measured case had a halogen, a precursor or a large ligand, or was on Mo or a compound. In all 26 whole reactions that were checked against tabulated enthalpies (of metal halides, carbonyls and RuO₄), all four methods put the way from the gaseous precursor to the film too far uphill, by a mean 1.6 to 1.9 eV a molecule (47% to 57% of the mean size). Their spread doesn't show this error, and how it's shared among the steps is unknown."], "members": [{"member": "Ir(111)", "rev-vdW-DF2": -0.03, "r²SCAN+rVV10": -0.05, "optB88-vdW": 0.04, "RPBE": 0.49}, {"member": "Ir(211)", "note": "Ir(cyclo[C(CHCH3)CHCHCHCH])* has a ring that lies on the slab, and holds its Ir by only one carbon, so it's well on the way to splitting.", "rev-vdW-DF2": 0.41, "r²SCAN+rVV10": 0.42, "optB88-vdW": 0.36, "RPBE": 0.52}, {"member": "IrAl(110)", "rev-vdW-DF2": 0.77, "r²SCAN+rVV10": 0.91, "optB88-vdW": 0.64, "RPBE": 0.82}, {"member": "IrSi(011)", "rev-vdW-DF2": 1.52, "r²SCAN+rVV10": 1.69, "optB88-vdW": 1.39, "RPBE": 1.73}], "agreement": {"margin": 0.05, "all methods but RPBE": {"on_each_member's_sign": {"agree": 3, "disagree": 0, "too_close_to_tell": 1}, "on_each_pair's_order": {"agree": 6, "disagree": 0}}, "all methods": {"on_each_member's_sign": {"agree": 3, "disagree": 0, "too_close_to_tell": 1}, "on_each_pair's_order": {"agree": 5, "disagree": 0, "too_close_to_tell": 1}}, "r²SCAN+rVV10 against rev-vdW-DF2": {"on_each_member's_sign": {"agree": 3, "disagree": 0, "too_close_to_tell": 1}, "on_each_pair's_order": {"agree": 6, "disagree": 0}, "mean_difference": 0.075, "mean_absolute_difference_as_percent_of_the_mean_size": 12.5, "mean_absolute_difference_in_changes_between_members_as_percent_of_their_mean_size": 14.0}, "optB88-vdW against rev-vdW-DF2": {"on_each_member's_sign": {"agree": 3, "disagree": 0, "too_close_to_tell": 1}, "on_each_pair's_order": {"agree": 6, "disagree": 0}, "mean_difference": -0.06, "mean_absolute_difference_as_percent_of_the_mean_size": 13.9, "mean_absolute_difference_in_changes_between_members_as_percent_of_their_mean_size": 13.6}, "RPBE against rev-vdW-DF2": {"on_each_member's_sign": {"agree": 3, "disagree": 0, "too_close_to_tell": 1}, "on_each_pair's_order": {"agree": 5, "disagree": 0, "too_close_to_tell": 1}, "mean_difference": 0.222, "mean_absolute_difference_as_percent_of_the_mean_size": 32.6, "mean_absolute_difference_in_changes_between_members_as_percent_of_their_mean_size": 30.1}}}, {"quantity": "the barrier, as the rise from the reactants to the highest of them, the top and the products, in eV", "methods_and_checks": ["Plane-wave PAW DFT. rev-vdW-DF2 made the structures and vibrations, from starts that learned potentials proposed, and r²SCAN+rVV10, optB88-vdW and RPBE are single points on those structures. optB88-vdW is close kin to rev-vdW-DF2, so their agreement shows little, and RPBE has no dispersion, so it binds large fragments too weakly. A star marks what is adsorbed. Each fragment is alone in its cell on a clean face, where a film that grows is crowded and rough. Energies are electronic, with no zero-point energy unless they say so. Against 15 barriers of small molecules on Ru, Rh, Ir and NiAl, derived from measurements (three are those of functionals that match molecular beams, one of them RPBE), the mean absolute error was 0.41 eV (46% of the mean size) in rev-vdW-DF2, 0.50 (55%) in r²SCAN+rVV10, 0.35 (39%) in optB88-vdW and 0.16 (18%) in RPBE. On average rev-vdW-DF2 put the 7 from the gas 0.56 eV (77%) too low, the 5 splittings on the surface 0.29 eV (31%) too low and the 3 recombinations 0.28 eV (22%) too high. In rev-vdW-DF2, 29 differences between them of over 0.2 eV (0.87 on average) were 58% off, and 86% had the right sign. So rev-vdW-DF2 missed our pass mark (0.2 eV and 25%, with differences under 50% off and 85% right in sign). RPBE met it. Trends between faces are barely tested. No measured case had a halogen, a precursor or a large ligand, or was on Mo or a silicide. In all 26 whole reactions that were checked against tabulated enthalpies (of metal halides, carbonyls and RuO₄), all four methods put the way from the gaseous precursor to the film too far uphill, by a mean 1.6 to 1.9 eV a molecule (47% to 57% of the mean size). Their spread doesn't show this error, and how it's shared among the steps is unknown."], "members": [{"member": "Ir(111)", "r²SCAN+rVV10": 1.29, "RPBE": 1.71}, {"member": "Ir(211)", "note": "Ir(cyclo[C(CHCH3)CHCHCHCH])* has a ring that lies on the slab, and holds its Ir by only one carbon, so it's well on the way to splitting. On a rigid slab the saddle has no imaginary mode, so its lowest one is left out of the rates.", "rev-vdW-DF2": 0.97, "r²SCAN+rVV10": 1.04, "optB88-vdW": 0.93, "RPBE": 1.21}, {"member": "IrAl(110)", "rev-vdW-DF2": 1.45, "r²SCAN+rVV10": 1.61, "optB88-vdW": 1.29, "RPBE": 1.75}, {"member": "IrSi(011)", "note": "The saddle's mode hardly changes the reacting Ir–C distance, so it's mainly another motion, such as a turn, a slide or an approach to the slab.", "rev-vdW-DF2": 1.75, "r²SCAN+rVV10": 1.96, "optB88-vdW": 1.61, "RPBE": 1.88}]}]}